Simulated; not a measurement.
{"formula": "Y2Ga2Te", "space_group": "R-3m", "property": "electron–phonon coupling and superconductivity", "method": {"name": "Harmonic phonons and their coupling to the electrons by linear response in PBEsol, with spin–orbit coupling, and then the isotropic Eliashberg equations, with an assumed μ* of 0.13, the conventional value (arXiv:cond-mat/9604124), which we take at the phonons' root mean square energy", "program": "dft", "known_error": "In our tests on 11 heavy superconductors it gave 0.4 to 3.4 times the measured transition temperatures, and typically 0.8 times."}, "notes": ["The mesh of phonons stands for a supercell 12 Å wide. The electrons' smearing of 0.4 eV, with which the phonons were calculated, can hide a weak charge-density wave. For the sums over the Fermi surface, the phonons and their coupling were interpolated onto a much denser mesh.", "A transition temperature of zero means that none was found down to 0.1 K.", "It's in PBEsol since we don't run r²SCAN's linear response with spin–orbit coupling."], "caution": "Some of these results are doubtful; see the notes after them.", "structure": {"cell": {"a": 4.189, "c": 24.037}, "sites": [["Y", "6c", 0, 0, 0.4158], ["Ga", "6c", 0, 0, 0.1798], ["Te", "3a", 0, 0, 0]], "relaxed_in": "r²SCAN", "starting_structure": "a guess, made by putting other elements into another crystal's structure, and relaxing or resizing it with learned potentials"}, "values": {"electron_phonon_coupling_lambda": 0.17, "lambda_by_the_element_that_moves": {"Y": 0.07, "Ga": 0.06, "Te": 0.03}, "three_lowest_branches_share_of_lambda_percent": 20, "most_strongly_coupled_share_of_the_zone_that_gives_half_of_lambda_percent": 33, "superconducting_temperature_K": 0.0, "superconducting_temperature_at_other_mu_star_K": {"0.10": 0, "0.16": 0}, "superconducting_temperature_anisotropic_K": 0.0, "sommerfeld_coefficient_with_phonon_enhancement_mJ_per_K2_per_mol_of_formula_units": 2.8, "states_of_both_spins_at_fermi_level_per_eV_per_atom": 0.21, "plasma_energy_eV": 2.7, "root_mean_square_fermi_speed_1e6_m_per_s": 0.56, "coupling_weighted_logarithmic_mean_phonon_energy_meV": 16, "coupling_weighted_root_mean_square_phonon_energy_meV": 18, "lambda_times_mean_square_phonon_energy_meV2": 52, "phonon_energy_below_which_half_of_lambda_lies_meV": 18, "highest_phonon_energy_meV": 32}, "ground_state": {"method": "r²SCAN", "program": "dft", "energy_above_hull_meV_per_atom": 0, "magnetic_order": "none"}, "notes_on_the_results": {"notes": ["The values aren't for the structure given, but for the one to which it relaxes again in PBEsol without spin–orbit coupling, where its volume is 3.8% smaller.", "With an eighth of the points on the mesh for the Fermi surface, λ comes out 1% lower. The full mesh's density of states is within 3% of the converged one. The phonons' own mesh wasn't refined. At q = (0, 0, 1.5) and q = (0.5, 0, 0.5) in the reciprocal axes of the cell that is given, where a distortion would double the primitive cell, the phonons are merely interpolated, so an instability there could be missed."]}, "run_times": {"this_property": ["PBEsol single point, 2 runs (5 atoms): 4 s (100 k-points) and 7 s (864 k-points) on 4 vCPUs (Intel Xeon).", "PBEsol relaxation (5 atoms, 392 k-points, 6 steps): 11 s on 4 vCPUs (Intel Xeon).", "PBEsol+SOC DFPT electron–phonon coupling with its ground state, Boltzmann resistivity and Eliashberg equations (5 atoms, 432 k-points, 16-point q-mesh, 8,192-point fine k- and q-mesh): 16 min on 60 vCPUs (Intel Xeon).", "Together these used 16 vCPU-hours."]}}